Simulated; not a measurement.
{"formula": "BaSr2MgSi2O8", "space_group": "P-3m1", "property": "point defect", "of": {"defect": "Li on Sr's site"}, "method": {"name": "HSE06 supercell at one k-point, with the atoms held where r²SCAN left them after a search in PBEsol, and corrected for its size", "program": "VASP 6.6.1, with our DFT code for the band gap and the permittivities, and pydefect 0.10.1 for the correction", "known_error": "Only two deep acceptors' levels were checked, which were 0.06 and 0.13 eV deeper than measured; it binds localised holes less deeply than our study in r²SCAN, by up to 2 eV in the widest gaps."}, "notes": ["Charges from +1 to −1 were calculated, in a supercell of 84 atoms whose images lie 9.5 Å apart. There, at one mean-value k-point, away from Γ, VASP relaxed eleven defect structures with PBEsol, and then, with r²SCAN, the best at each charge that the defect held. A relaxation stops, often at its first step in the second functional, once it is predicted to gain under 4 meV more in the first or 8 meV in the second, and that gain is counted. One that runs out of steps may have up to 50 meV left. The size correction (after Kumagai and Oba) uses a static permittivity of 9.8 to 18.4 by axis.", "Only the nearest neighbours are listed, so longer bonds may be left out.", "The remaining notes are on the crystal's structure and ground state.", "The gap in r²SCAN is typically 20 to 30% too narrow, by our tests."], "caution": "Some of these results are doubtful; see the notes after them.", "values": {"host_band_gap_eV": 6.66, "stable_charges": [0, -1], "further_charges_may_be_stable": true, "transition_levels": [{"charges": "0/-1", "above_valence_band_eV": 0.65, "below_conduction_band_eV": 6.01}]}, "structure": {"cell": {"a": 5.495, "c": 7.02}, "sites": [["Ba", "1a", 0, 0, 0], ["Sr", "2d", "1/3", "2/3", 0.3381], ["Mg", "1b", 0, 0, 0.5], ["Si", "2d", "1/3", "2/3", 0.7706], ["O", "2d", "1/3", "2/3", 0.9988], ["O", "6i", 0.1751, 0.8249, 0.6771]], "relaxed_in": "r²SCAN", "starting_structure": "a calculated one from the Materials Project"}, "ground_state": {"method": "r²SCAN", "program": "our DFT code", "energy_above_hull_meV_per_atom": 0, "magnetic_order": "none"}, "notes_on_the_results": {"notes": ["VASP then ran HSE06 on two of the defect's structures and on the perfect cell, with the atoms held. Those are the states that were stable in r²SCAN or might become so, and the hybrid hasn't tested any other charge. The valence-band top is the perfect cell's highest level, moved by r²SCAN's step from its k-point to the true top, and the gap of 6.7 eV is HSE06's by our DFT code.", "As the Fermi level rises through the gap, the defect's charge goes from 0 to −1. (0/−1) lies 0.65 eV above the valence-band top and 6.01 eV below the conduction-band bottom. No positive state was found to be stable in the gap (but no starting structure put a second hole into the first one's distortion).", "Counting from the valence-band top, the study from r²SCAN's energies, in the same gap, has (0/−1) at 1.33 eV. That study's energy at a charge of 0 isn't plain r²SCAN's, whose self-interaction tends to spread a carrier. The trapped hole's energy is taken from its orbital, as calculated in the same structure without that carrier.", "At a charge of −1, it has 5 O at 1.92 to 3.01 Å, where Sr had 10 O at 2.38 to 2.82 Å (of which 5 O are now 3.02 to 3.60 Å away), and lies 0.9 Å off the site. At a charge of 0, with one unpaired electron and 66% of the atoms' spin on one O, it has 3 O at 1.87 to 2.09 Å, where Sr had 10 O at 2.38 to 2.82 Å (of which 7 O are now 2.98 to 3.60 Å away), and lies 0.9 Å off the site.", "With self-interaction taken out, the study in r²SCAN traps a hole 1.33 eV from the valence-band top, at a charge of 0. Methods can differ by half an eV or more on such a carrier, even on one structure.", "HSE06 often makes so wide a gap too narrow, by a few tenths of an eV or, in the widest, by over 2 eV, so levels may lie further from one edge or both than is given, and one just inside the true gap may be missed."]}, "run_times": {"this_property": ["Our DFT code, r²SCAN single point (14 atoms, 72 k-points): 6 s on 4 vCPUs (AMD EPYC).", "Our DFT code, HSE06 single point (14 atoms, 36 k-points): 16 s on 16 vCPUs (AMD EPYC).", "Our DFT code, r²SCAN single point with band energies (14 atoms, 108 k-points, bands at 4 k-points): 10 s on 4 vCPUs (AMD EPYC).", "Our DFT code, r²SCAN DFPT Γ-point phonons, permittivity and Born charges with their ground state (14 atoms, 72 k-points, further k-points of its own for the field's response): 21 s on 16 vCPUs (AMD EPYC).", "pydefect, finite-size charge corrections, 25 runs: 2 to 5 s each on 4 vCPUs, summing to 67 s.", "Its runs, timed or not, include those on the perfect crystal, and the semilocal search for the defect's structures."]}}